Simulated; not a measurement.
{"formula": "Pu2HBr3", "space_group": "C2/m", "property": "relaxed structure and formation energy", "method": {"name": "r²SCAN+U (U = 1 eV on Pu)", "program": "dft", "known_error": "On 18 oxides and halides of Np and Pu in our tests, each left out of the fit of its elements' energies, it missed measured formation enthalpies by 0.04 eV per atom on average, but, partly against estimated enthalpies, it put some halides 0.05 to 0.27 too low."}, "notes": ["A learned potential took the relaxation's first steps, and DFT finished it. No distortion of lower symmetry was looked for, except any that an order of spins or orbitals brings, so the crystal may be unstable against one.", "The values with spin–orbit coupling rest on a further run, with no atom moved and the spins started along c. All the others leave it out.", "The hull is built from a list of measured and predicted phases of these elements, in the same method. Most of those were relaxed by a learned potential and then loosely by DFT, which in a few left the potential's cell as it was.", "The energies of the metals with a U, and of O₂, F₂ and Cl₂, each have a shift that is fitted to measured formation enthalpies.", "The density takes Pu's mass number as 244.", "A label such as Pu1 counts that element's sites, in the structure's order.", "The formation energy is relative to Pu's fitted energy, H₂ molecules and solid Br₂.", "Our list of phases has no other structure of this formula, so none was compared.", "The moments on plutonium are the spins alone, without the orbital moment, which opposes the spin and is usually as large or larger. The real moments on plutonium, and their order, may be quite different, and in many such metals they vanish. With five 5f electrons plutonium's real moment is about 1 μB at most, and with six it is zero, so a larger spin here doesn't mean a larger real moment.", "Plutonium has no stable isotope, so this crystal is radioactive.", "The formation energy isn't corrected for spin–orbit coupling.", "r²SCAN+U can choose the wrong magnetic order, or give one to a crystal that really has none."], "caution": "Some of these results are doubtful; see the notes after them.", "structure": {"cell": {"a": 16.382, "b": 4.202, "c": 11.007, "beta": 116.63}, "sites": [["Pu", "4i", 0.0893, 0, 0.4503], ["Pu", "4i", 0.3622, 0, 0.2003], ["H", "4i", 0.0775, 0, 0.6634], ["Br", "4i", 0.1558, 0, 0.0061], ["Br", "4i", 0.2702, 0, 0.3806], ["Br", "4i", 0.4468, 0, 0.7636]], "relaxed_in": "r²SCAN+U (U = 1 eV on Pu)", "before_relaxation": {"source": "a calculated one from the Alexandria database", "left_out_as_compressed": true, "compared_with": "the relaxed cell, which is over 3% larger"}}, "values": {"formation_energy_eV_per_atom": -1.525, "energy_above_hull_meV_per_atom": 1, "band_gap_eV": 0.0, "states_at_fermi_level_per_eV_per_atom": 0.73, "unenhanced_sommerfeld_coefficient_mJ_per_K2_per_mol_of_atoms": 1.72, "density_g_per_cm3": 7.15, "volume_Å3_per_atom": 28.22, "magnetic_order": "ferromagnetic", "kind_of_order_is_decided_in_this_method": false, "net_moment_μB_per_formula_unit": 12.0, "band_gap_with_spin_orbit_eV": 0.0, "states_at_fermi_level_with_spin_orbit_per_eV_per_atom": 0.74, "dimensions_of_bonding": 3, "is_polar": false, "nearest_neighbours_Å": {"Pu–H": 2.44, "Pu–Br": 2.97}, "neighbours": {"Pu1": "2 H at 2.44 Å (87° apart) and 5 Br (2 at 3.01, 2 at 3.06 and 1 at 3.38 Å)", "Pu2": "2 H at 2.51 Å (113° apart) and 5 Br at 2.97 to 3.09 Å", "H": "4 Pu (2 at 2.44 and 2 at 2.51 Å)", "Br1": "3 Pu (2 at 3.01 and 1 at 3.09 Å)", "Br2": "4 Pu (1 at 2.98, 2 at 3.06 and 1 at 3.38 Å)", "Br3": "3 Pu (1 at 2.97 and 2 at 3.01 Å)"}, "shortest_distances_of_other_pairs_Å": {"Pu–Pu": 3.55}, "lowest_mixture_of_other_formulas": [{"formula": "PuHBr2", "space_group": "R3m", "share_of_atoms": 0.667, "formation_energy_eV_per_atom": -1.586, "structure_is_from": "Alexandria"}, {"formula": "PuBr2", "space_group": "P-3m1", "share_of_atoms": 0.25, "formation_energy_eV_per_atom": -1.874, "structure_is_from": "Alexandria"}, {"formula": "Pu", "share_of_atoms": 0.083}], "energy_above_that_mixture_meV_per_atom": 1}, "notes_on_the_results": {"notes": ["The states at the Fermi level are averaged over about 0.1 eV. Its bands overlap so little that this average may be what gives it most of them, so they and the Sommerfeld coefficient are only rough.", "Through its 2 H and 5 Br, Pu1 shares edges with 9 Pu, and a corner with 1 Pu. Through its 2 H and 5 Br, Pu2 shares edges with 8 Pu, and a corner with 1 Pu.", "The lowest calculated mixture of competing phases rests on the fitted energy of Pu, with which that metal's compounds can be off by 1 eV for each of its atoms. Alloys and other metal-rich compounds of Pu are left out in r²SCAN+U, and one of them might lower the mixture.", "The magnetic order is undecided, since the lowest states are too close to rank with confidence.", "The gap depends on the order: in r²SCAN+U and on the same k-points, another state, with a net moment of 6.0 μB per formula unit, has a gap of 0.21 eV.", "An order of the f orbitals shifts atoms by up to 0.02 Å, which is averaged out in the structure that is given.", "Occupations of the f shells' natural orbitals, out of 1 for each spin, with U = 1 eV on Pu: Pu1, majority 0.99 × 2, 0.98 × 2, 0.97, 0.70, 0.03 and minority 0.02, 0.01 × 5, 0.00; Pu2, majority 0.99 × 4, 0.98, 0.68, 0.04 and minority 0.02, 0.01 × 4, 0.00 × 2. These 5f orbitals are found without spin–orbit coupling, which would mix them, so the real states are combinations of them.", "The electrons with a U may settle in several states, and this is the lowest that a search found in this cell. The orbitals with a U have less symmetry than the starting structure, and the atoms were free to follow.", "Any gap is under 0.05 eV, as the valence and conduction bands touch or nearly do.", "The crystal comes out as a metal with its U, which suits insulators: a U favours moments, and an order of charges or orbitals that would open a gap can be missed."]}, "run_times": {"relaxation_and_ground_state": ["The learned potential PET-OMat, first guess at the structure, which DFT may not use (12 atoms): 9 s on 4 vCPUs (AMD EPYC).", "r²SCAN+U single point, 5 runs (12 atoms, spin-polarised): from 1.7 min (24 k-points, light settings) to 3.7 min (36 k-points) on 4 vCPUs (Intel Xeon), summing to 13 min.", "r²SCAN+U single point, 24 runs (spin-polarised): from 59 s (12 atoms, 96 k-points, light settings) to 36 min (24 atoms, 48 k-points, light settings) on 16 vCPUs (Intel Xeon), summing to 4.8 h.", "r²SCAN+U search for the lowest filling of the orbitals, 3 runs (12 atoms, 12 k-points, spin-polarised, light settings): 2.4 to 3.8 min each on 4 vCPUs (Intel Xeon), summing to 8.8 min.", "r²SCAN+U relaxation, 8 runs (spin-polarised): from 6.5 min (12 atoms, 108 k-points, 2 steps) to 37 min (12 atoms, 60 k-points, 13 steps) on 16 vCPUs (Intel Xeon), summing to 2.6 h.", "r²SCAN+U single point, with its SCF unconverged (12 atoms, 36 k-points, spin-polarised): 7.3 min on 4 vCPUs (Intel Xeon).", "r²SCAN+U single point, with its SCF unconverged, 2 runs (24 atoms, 48 k-points, spin-polarised, light settings): 16 to 25 min each on 16 vCPUs (Intel Xeon).", "r²SCAN+U relaxation, with its SCF unconverged (12 atoms, 60 k-points, spin-polarised): 4.2 min on 16 vCPUs (Intel Xeon).", "r²SCAN+U single point with band energies, 3 runs (12 atoms, 288 k-points, spin-polarised): from 7.7 min (bands at 62 k-points) to 10 min (bands at 15 k-points) on 16 vCPUs (Intel Xeon), summing to 27 min.", "r²SCAN+U single point with density of states (12 atoms, 81 k-points, 648-point k-mesh for the density of states, spin-polarised): 3.5 min on 16 vCPUs (Intel Xeon).", "r²SCAN+U+SOC single point with density of states (12 atoms, 81 k-points, 648-point k-mesh for the density of states): 25 min on 32 vCPUs (Intel Xeon).", "Together these used 154 vCPU-hours."]}}